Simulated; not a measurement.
{"material": "amorphous SiO₂/largely crystalline HfO₂ with an oxide layer of 50% W and 50% Yb, at 10.9×10¹⁴ cations/cm²", "family": "thinner and thicker dipole layers between amorphous silica and largely crystalline hafnia", "design": {"dopant": "Yb", "codopant": "W", "share": 50, "cations": 12}, "added_cations_1e14_per_cm2": {"W": 5.44, "Yb": 5.44}, "method": "Learned potentials made this structure. NEP89 quenched the two films, and PET-MAD relaxed them, and then, with every mass set to 25 u, melted the middle of the stack at 5000 K, held it at 3200 K for 4.5 ps, cooled it to 1400 K in 9 ps and then to 100 K, and relaxed it. r²SCAN in VASP at 420 eV (PAW, Γ point, dipole correction) then relaxed it for up to 12 steps, towards 0.12 eV/Å. Atoms tagged 0 stayed where the potentials put them, and those tagged 2 moved as one body. A threshold shift is the vacuum step of a blank, which is the same stack with a layer of HfO₂, less this stack's. The learned potential is poor for open 4f shells, so it melted Lu in place of Yb, and only the DFT relaxation tells the two apart. There Yb is trivalent, with its 4f electrons held in the core, so their levels are left out of the gap. Our DFT code has no PAW file of Eu, Gd or Yb with 4f in the core, so VASP calculated these cells. The undoped ones are our DFT code's. The blank's layer has as many cations as this one. What HSE06 adds to the blank is taken from a blank with eight. No cell was tested for whether bonds still join the silica to the hafnia.", "check_against_measurements": "At this dose the method failed its check. With La, Al and Y, mean shifts from the blank were 0.37 V off, where predicting no shift gives 0.29, though the three came out in the measured order. From the stack with no layer, which wasn't the check's zero, they were 0.20 V off. The measured values were interpolated or scaled from other doses, and the other elements and quantities are unchecked at this one. No measured shift was compared for W. No measured shift was compared for Yb.", "limits": "There is no silicon channel, gate metal or fixed charge, and the layer was put at the interface by hand. The potentials have no explicit long-range electrostatics. PET-MAD's energies favour large dipoles more than r²SCAN's do, so it probably exaggerates differences between layers. The slab's free faces can set its gap. The melt's height is fixed by an assumed volume for each oxide, which the added thickness mostly repeats.", "note": "This is one small glass. Its step scatters from glass to glass by 0.6 to 1.2 V, depending on the layer, so only the mean of many is a prediction. A state's shares are of its weight inside VASP's PAW spheres, and another division would give other shares.", "zero_of_the_shifts": "The blank only adds HfO₂ to HfO₂, which should shift nothing, yet its vacuum step lies 0.41 ± 0.05 V from that of the stack with no layer, for an unknown cause. So the zero of these shifts is unsure by about that much, and those from the blank were mostly more negative than the measured ones. This layer's mean shift is negative from the blank and positive from the stack with no layer, so the calculation doesn't show which way it moves a threshold.", "threshold_shift_of_all_cells_V": {"mean": -0.281, "standard_error": 0.092, "cells": 128, "mean_from_the_stack_with_no_layer": 0.129}, "r2SCAN": {"vacuum_step_hafnia_less_silica_eV": -1.714, "slab_gap_eV": 2.356, "highest_filled_state_shares": {"O": 0.89, "Si": 0.0, "Hf": 0.08, "Yb": 0.01, "W": 0.01}, "lowest_empty_state_shares": {"O": 0.2, "Si": 0.0, "Hf": 0.1, "Yb": 0.01, "W": 0.69}, "threshold_shift_V": 0.277, "largest_force_left_eV_per_angstrom": 0.221, "dopants": {"W": {"effective_coordination_number": 4.6, "oxygen_bond_angstrom": 1.845, "share_of_its_oxygens_on_Si": 0.13, "share_of_its_oxygens_on_Hf": 0.5}, "Yb": {"effective_coordination_number": 5.23, "oxygen_bond_angstrom": 2.2, "share_of_its_oxygens_on_Si": 0.34, "share_of_its_oxygens_on_Hf": 0.28}}, "Si_O_Si_bridges": 43, "oxygens_on_one_Si": 11, "O_O_bonds": 0}, "structure_from_the_learned_potentials": {"cell_angstrom": [10.5, 10.5, 31.0], "elements": "O O O O Si O Si O O O O O Si O O Si Si Si O Si Si O O O Si O Si O O Si O O O Si O O O O O Si Si O O Si O O O O O Si Si O O O O O O Si Si O Si O O O Si Si O O Si O O Si O Hf Hf O O O O O O O O O O O O Hf O O Hf Hf O O O Hf Hf O O Hf O Hf Hf O Hf Hf Hf Hf O O Hf O Hf O O O O O O O O O O Hf O O O O Hf Hf Hf Hf O O O O Hf O Hf O O Hf O O Yb O O O O O Yb O O W O O O O Yb O W O O O Yb W W O O O O O Yb W Yb O O W O O O O O", "tags": "010011110010000101000110111100010010000011101100100010111111000110101101212112222211122112221222111211121121112222121111211121222112122222212111111111111111111111111111111111111111111", "positions_angstrom": [[7.958, 3.794, 7.408], [6.316, 8.798, 9.824], [5.118, 6.359, 5.108], [9.864, 5.05, 5.857], [2.918, 9.624, 9.358], [0.913, 2.879, 9.593], [3.566, 4.946, 10.277], [4.125, 3.113, 17.225], [9.252, 0.925, 7.559], [0.346, 1.408, 5.426], [3.98, 3.837, 11.418], [6.62, 9.999, 7.422], [1.799, 3.466, 8.37], [5.679, 4.941, 7.196], [5.818, 0.955, 5.249], [9.494, 7.932, 11.698], [1.825, 1.175, 6.104], [7.037, 7.112, 12.841], [1.164, 7.209, 6.314], [4.845, 2.131, 5.799], [5.746, 4.946, 5.564], [7.693, 0.447, 9.812], [6.142, 0.436, 11.72], [1.703, 10.051, 6.109], [1.046, 1.393, 10.315], [8.137, 5.957, 16.922], [6.405, 5.722, 10.012], [6.962, 3.11, 13.123], [5.318, 7.782, 7.437], [0.31, 5.913, 6.888], [3.46, 8.271, 5.763], [1.382, 1.714, 11.842], [8.858, 8.914, 8.588], [5.643, 9.071, 8.371], [0.629, 7.942, 11.804], [2.117, 8.838, 8.188], [7.311, 4.863, 5.099], [4.976, 3.59, 5.047], [1.847, 2.175, 7.392], [2.095, 8.552, 6.589], [8.802, 7.312, 8.936], [8.662, 9.296, 11.377], [4.717, 2.039, 13.506], [9.296, 1.217, 5.93], [6.768, 6.009, 11.567], [3.199, 4.025, 8.98], [4.357, 10.012, 8.689], [9.771, 6.56, 7.914], [7.358, 6.486, 8.943], [6.4, 3.652, 7.88], [5.002, 7.804, 5.837], [8.697, 2.614, 5.353], [9.357, 6.985, 10.395], [8.28, 0.032, 5.38], [6.458, 8.618, 12.368], [6.582, 1.09, 14.96], [4.803, 5.938, 9.882], [9.009, 0.048, 8.942], [5.336, 4.191, 16.938], [2.341, 4.27, 18.829], [6.719, 10.214, 5.784], [3.318, 1.574, 5.526], [5.481, 2.404, 7.309], [10.311, 0.442, 9.85], [7.091, 9.768, 10.972], [8.514, 4.124, 5.911], [2.349, 0.563, 9.755], [6.064, 8.851, 5.16], [6.106, 2.545, 14.359], [6.404, 6.786, 14.256], [1.253, 4.799, 7.621], [2.132, 7.443, 11.47], [6.278, 2.373, 24.129], [6.21, 4.038, 20.554], [7.743, 2.37, 25.522], [7.466, 2.36, 20.176], [4.883, 4.071, 22.274], [1.025, 5.873, 24.132], [1.025, 9.378, 24.129], [1.028, 2.376, 24.139], [9.001, 9.386, 23.931], [3.789, 7.627, 25.888], [6.451, 0.514, 18.17], [2.63, 6.548, 20.144], [1.56, 9.727, 16.147], [6.595, 4.119, 25.951], [3.752, 9.387, 23.932], [6.124, 7.808, 20.279], [10.158, 2.274, 20.264], [3.787, 4.125, 25.898], [5.165, 7.621, 24.422], [7.747, 5.87, 25.52], [7.601, 0.617, 22.023], [1.35, 7.626, 25.941], [9.003, 2.374, 23.939], [5.159, 0.623, 24.421], [0.871, 0.519, 20.667], [0.572, 0.305, 18.677], [1.916, 6.213, 15.88], [10.409, 0.626, 24.424], [10.094, 0.62, 22.27], [2.147, 9.448, 18.057], [3.615, 9.461, 21.831], [6.6, 7.621, 25.947], [3.691, 5.91, 21.795], [8.874, 5.795, 21.801], [7.748, 9.375, 25.518], [3.561, 2.395, 21.801], [2.393, 0.679, 22.059], [2.245, 9.376, 20.248], [2.497, 5.873, 25.518], [6.274, 9.372, 24.132], [2.496, 2.374, 25.526], [9.035, 4.125, 25.895], [7.948, 5.259, 19.903], [1.343, 0.623, 25.95], [3.268, 0.736, 18.208], [10.166, 4.054, 22.171], [4.804, 7.695, 22.242], [2.408, 4.196, 21.695], [9.034, 0.623, 25.896], [10.128, 7.541, 22.297], [4.928, 0.676, 22.218], [6.264, 0.629, 20.417], [6.592, 0.623, 25.947], [3.56, 8.218, 17.614], [3.785, 0.626, 25.894], [1.347, 4.127, 25.953], [10.412, 7.626, 24.419], [8.732, 2.346, 21.823], [8.698, 9.286, 21.823], [10.411, 4.123, 24.427], [7.592, 4.12, 22.096], [9.002, 5.876, 23.935], [9.039, 7.627, 25.888], [3.755, 5.871, 23.935], [2.496, 9.378, 25.516], [3.752, 2.378, 23.94], [5.159, 4.12, 24.426], [0.114, 5.986, 20.522], [6.276, 5.869, 24.136], [0.864, 4.018, 20.352], [7.475, 9.453, 20.21], [1.328, 2.435, 17.167], [2.633, 2.884, 13.025], [4.925, 9.487, 20.293], [5.984, 3.602, 15.589], [6.29, 4.214, 18.294], [2.727, 7.148, 13.005], [4.872, 2.417, 20.237], [6.245, 7.351, 16.375], [2.155, 2.189, 20.072], [3.228, 9.873, 13.673], [8.31, 4.68, 18.085], [10.316, 9.173, 20.583], [5.78, 9.384, 15.631], [1.061, 7.764, 18.737], [8.693, 7.22, 12.913], [9.85, 1.875, 17.903], [1.822, 1.686, 14.613], [1.694, 10.409, 14.477], [4.704, 5.657, 16.813], [5.218, 5.833, 20.479], [10.058, 4.277, 18.584], [5.355, 10.13, 13.644], [2.347, 5.765, 14.213], [1.049, 7.65, 20.655], [2.359, 5.984, 10.733], [3.673, 4.649, 14.268], [7.819, 8.844, 16.948], [2.188, 7.754, 22.14], [7.652, 7.428, 21.713], [2.868, 6.311, 17.906], [2.737, 2.466, 18.196], [5.865, 2.564, 11.506], [8.764, 0.709, 16.525], [0.281, 9.923, 13.642], [7.138, 10.426, 16.622], [6.442, 3.986, 9.556], [1.196, 4.657, 13.489], [6.232, 7.379, 18.486], [8.272, 3.181, 17.144], [2.929, 8.607, 10.657]]}, "structure_after_r2SCAN": {"cell_angstrom": [10.5, 10.5, 31.0], "elements": "O O O O Si O Si O O O O O Si O O Si Si Si O Si Si O O O Si O Si O O Si O O O Si O O O O O Si Si O O Si O O O O O Si Si O O O O O O Si Si O Si O O O Si Si O O Si O O Si O Hf Hf O O O O O O O O O O O O Hf O O Hf Hf O O O Hf Hf O O Hf O Hf Hf O Hf Hf Hf Hf O O Hf O Hf O O O O O O O O O O Hf O O O O Hf Hf Hf Hf O O O O Hf O Hf O O Hf O O Yb O O O O O Yb O O W O O O O Yb O W O O O Yb W W O O O O O Yb W Yb O O W O O O O O", "tags": "010011110010000101000110111100010010000011101100100010111111000110101101212112222211122112221222111211121121112222121111211121222112122222212111111111111111111111111111111111111111111", "positions_angstrom": [[7.958, 3.794, 7.408], [6.331, 8.774, 9.802], [5.118, 6.359, 5.108], [9.864, 5.05, 5.857], [2.918, 9.625, 9.345], [0.938, 2.881, 9.612], [3.589, 4.957, 10.215], [4.305, 2.925, 16.919], [9.252, 0.925, 7.559], [0.346, 1.408, 5.426], [4.013, 3.837, 11.335], [6.62, 9.999, 7.422], [1.799, 3.466, 8.37], [5.679, 4.941, 7.196], [5.818, 0.955, 5.249], [9.507, 7.947, 11.692], [1.825, 1.175, 6.104], [7.031, 7.117, 12.783], [1.164, 7.209, 6.314], [4.845, 2.131, 5.799], [5.746, 4.946, 5.564], [7.686, 0.457, 9.791], [6.093, 0.413, 11.616], [1.703, 10.051, 6.109], [1.056, 1.379, 10.301], [8.152, 5.839, 16.582], [6.418, 5.736, 9.975], [7.054, 3.039, 12.872], [5.318, 7.782, 7.437], [0.31, 5.913, 6.888], [3.46, 8.271, 5.763], [1.442, 1.644, 11.829], [8.858, 8.914, 8.588], [5.643, 9.071, 8.371], [0.647, 7.909, 11.799], [2.117, 8.838, 8.188], [7.311, 4.863, 5.099], [4.976, 3.59, 5.047], [1.847, 2.175, 7.392], [2.095, 8.552, 6.589], [8.808, 7.314, 8.928], [8.668, 9.302, 11.338], [4.772, 2.044, 13.352], [9.296, 1.217, 5.93], [6.782, 6.035, 11.514], [3.216, 4.031, 8.928], [4.357, 10.012, 8.689], [9.771, 6.56, 7.914], [7.372, 6.485, 8.906], [6.4, 3.652, 7.88], [5.002, 7.804, 5.837], [8.697, 2.614, 5.353], [9.36, 6.997, 10.39], [8.28, 0.032, 5.38], [6.464, 8.632, 12.323], [6.634, 1.065, 14.745], [4.82, 5.95, 9.821], [9.012, 0.047, 8.935], [5.404, 4.115, 16.66], [2.493, 4.158, 18.64], [6.719, 10.214, 5.784], [3.318, 1.574, 5.526], [5.481, 2.404, 7.309], [10.308, 0.449, 9.849], [7.092, 9.751, 10.943], [8.514, 4.124, 5.911], [2.344, 0.568, 9.699], [6.064, 8.851, 5.16], [6.205, 2.525, 14.131], [6.333, 6.741, 14.148], [1.253, 4.799, 7.621], [2.15, 7.436, 11.427], [6.224, 2.235, 23.761], [6.188, 3.92, 20.204], [7.689, 2.232, 25.153], [7.303, 2.212, 19.945], [4.855, 3.898, 21.918], [0.971, 5.735, 23.764], [0.971, 9.239, 23.76], [0.974, 2.238, 23.77], [8.947, 9.248, 23.563], [3.735, 7.489, 25.52], [6.49, 0.449, 17.928], [2.658, 6.477, 19.864], [1.593, 9.724, 15.813], [6.541, 3.98, 25.583], [3.698, 9.249, 23.564], [6.094, 7.655, 20.018], [10.059, 2.138, 19.858], [3.733, 3.987, 25.53], [5.111, 7.483, 24.054], [7.694, 5.732, 25.152], [7.58, 0.455, 21.69], [1.296, 7.488, 25.572], [8.949, 2.236, 23.571], [5.105, 0.485, 24.053], [0.835, 0.392, 20.316], [0.581, 0.151, 18.331], [1.822, 6.1, 15.728], [10.355, 0.488, 24.055], [10.058, 0.506, 21.913], [2.159, 9.332, 17.716], [3.563, 9.335, 21.478], [6.546, 7.483, 25.579], [3.674, 5.739, 21.461], [8.859, 5.65, 21.452], [7.694, 9.236, 25.149], [3.482, 2.274, 21.461], [2.352, 0.52, 21.731], [2.206, 9.26, 19.912], [2.443, 5.735, 25.149], [6.221, 9.234, 23.764], [2.442, 2.236, 25.158], [8.981, 3.987, 25.527], [8.008, 5.085, 19.601], [1.29, 0.485, 25.582], [3.314, 0.55, 18.086], [10.129, 3.892, 21.803], [4.755, 7.551, 21.909], [2.367, 4.094, 21.394], [8.98, 0.484, 25.528], [10.084, 7.417, 21.95], [4.884, 0.595, 21.826], [6.238, 0.44, 20.09], [6.538, 0.485, 25.578], [3.573, 8.09, 17.226], [3.732, 0.488, 25.526], [1.293, 3.989, 25.584], [10.358, 7.488, 24.051], [8.675, 2.209, 21.468], [8.67, 9.149, 21.48], [10.357, 3.984, 24.058], [7.56, 4.004, 21.764], [8.948, 5.738, 23.567], [8.986, 7.489, 25.52], [3.701, 5.733, 23.567], [2.442, 9.24, 25.148], [3.698, 2.24, 23.572], [5.106, 3.981, 24.058], [0.133, 5.852, 20.222], [6.222, 5.731, 23.768], [0.837, 3.871, 20.004], [7.425, 9.305, 19.902], [1.579, 2.314, 17.047], [2.715, 2.879, 12.932], [4.89, 9.326, 19.971], [6.118, 3.635, 15.303], [6.367, 4.125, 18.002], [2.793, 7.15, 12.943], [4.649, 2.404, 19.758], [6.05, 7.364, 16.186], [2.053, 2.082, 19.858], [3.12, 10.011, 13.336], [8.396, 4.588, 17.763], [10.273, 9.049, 20.24], [5.689, 9.411, 15.452], [1.087, 7.642, 18.395], [8.682, 7.242, 12.898], [10.04, 1.781, 17.482], [1.724, 1.779, 14.5], [1.578, 10.513, 14.171], [4.676, 5.54, 16.601], [5.209, 5.697, 20.176], [10.191, 4.243, 18.223], [5.261, 10.163, 13.494], [2.338, 5.715, 14.068], [1.025, 7.539, 20.332], [2.382, 5.987, 10.674], [3.685, 4.603, 14.159], [7.769, 8.734, 16.65], [2.126, 7.692, 21.842], [7.639, 7.281, 21.383], [2.853, 6.185, 17.669], [3.012, 2.351, 18.085], [5.915, 2.522, 11.306], [8.831, 0.584, 16.237], [0.103, 10.034, 13.412], [7.168, 10.365, 16.36], [6.448, 3.994, 9.536], [1.223, 4.621, 13.255], [6.294, 7.184, 18.254], [8.351, 3.033, 16.898], [2.937, 8.61, 10.631]]}, "run_times": ["melt and quench of 2 cells with the learned potential PET-MAD, 64 runs (183 atoms): 2,363 to 5,221 s each on 4 vCPUs (AMD EPYC, Intel Xeon).", "r²SCAN relaxation in VASP, 128 runs (183 atoms): 1,918 to 6,652 s each on 16 vCPUs (AMD EPYC, Intel Xeon).", "HSE06 single point in VASP, 4 runs (183 atoms): 1,917 to 3,871 s each on 16 vCPUs (AMD EPYC)."]}